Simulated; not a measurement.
{"formula": "Ca2PuO5", "space_group": "C2/c", "property": "magnetic ground state among collinear orders", "method": {"name": "r²SCAN", "program": "dft", "known_error": "On compounds of Ce, Yb and the actinides in our tests, it told rightly whether a magnet has a net moment or is an antiferromagnet in 29 of 41, and gave moments to 30 of 43 that have no magnetic order."}, "notes": ["The moments are spins alone, and a site's is that within a sphere whose radius is about 0.4 of its atom's shortest bond.", "A label such as O2 counts that element's sites, in the structure's order.", "The values with spin–orbit coupling rest on a further run, with no atom moved and the spins started along c. All the others leave it out. A small change in an actinide's spin doesn't show that the coupling matters little.", "A partly filled 5f shell has several states in r²SCAN, and a calculation can end in one that is up to 0.1 eV per atom above the lowest, with another gap and another ranking of the magnetic orders.", "The moments on plutonium are the spins alone, without the orbital moment, which opposes the spin and is usually as large or larger. The real moments on plutonium, and their order, may be quite different, or they may vanish.", "r²SCAN puts the filled 5f levels of plutonium too high and the empty ones too low, so the real gap may be much wider than r²SCAN's, as it was by 1.5 to 2 eV in our tests of three dioxides.", "With spin–orbit coupling a gap in r²SCAN is usually too narrow, so it needn't be nearer the real one than the gap without."], "caution": "Some of these results are doubtful; see the notes after them.", "structure": {"cell": {"a": 11.896, "b": 5.602, "c": 7.928, "beta": 114.94}, "sites": [["Ca", "8f", 0.1368, 0.4985, 0.257], ["Pu", "4a", 0, 0, 0], ["O", "4e", 0, 0.1886, 0.25], ["O", "8f", 0.0705, 0.3084, 0.9597], ["O", "8f", 0.1664, 0.1406, 0.6441]], "relaxed_in": "r²SCAN", "starting_structure": "a calculated one from the Alexandria database"}, "values": {"magnetic_order": "antiferromagnetic", "kind_of_order_is_decided_in_this_method": true, "net_moment_μB_per_formula_unit": 0.0, "site_moments_μB": {"Pu": [1.96, -1.96], "O2": [0.08, -0.08], "O3": [0.09, -0.09]}, "with_spin_orbit": {"sizes_of_spin_moments_μB": {"Pu": 1.76}}, "without_it_on_the_same_k_points": {"sizes_of_spin_moments_μB": {"Pu": 1.96}}, "list_of_orders": [{"order": "the ground state's order (spins opposed in all of the Pu–Pu pairs at 3.96 Å, none at 5.60 Å, none at 6.25 Å and all at 6.57 Å)", "energy_meV_per_magnetic_atom": -3.6}, {"order": "spins opposed in all of the Pu–Pu pairs at 3.96 Å, none at 5.60 Å, all at 6.25 Å and none at 6.57 Å", "energy_meV_per_magnetic_atom": -3.0}, {"order": "spins opposed in all of the Pu–Pu pairs at 3.96 Å, all at 5.60 Å, half at 6.25 Å and half at 6.57 Å", "energy_meV_per_magnetic_atom": -2.8}, {"order": "spins opposed in half of the Pu–Pu pairs at 3.96 Å, none at 5.60 Å, half at 6.25 Å and none at 6.57 Å", "energy_meV_per_magnetic_atom": -1.5}, {"order": "parallel spins", "energy_meV_per_magnetic_atom": 0}]}, "ground_state": {"method": "r²SCAN", "program": "dft", "energy_above_hull_meV_per_atom": 21}, "notes_on_the_results": {"notes": ["By their coarse meshes of k-points, the list's energies can be several meV off.", "The crystal lies 21 meV per atom above another structure of this formula, one built by analogy in space group P2_1/c.", "Spins are opposed in all of the Pu–Pu pairs at 3.96 Å and in none at 5.60 Å. The spins form alternating (1 0 −1) layers, 3.8 Å apart.", "This is the lowest state found from nine collinear starts. The list's distances and energies, per Pu, are from rougher runs with fewer k-points, on the structure relaxed from parallel spins. With the full k-points, and relaxed only where that promised a gain, this state lies 3.5 meV per Pu below parallel spins. Relaxing this order promised next to no gain, so its structure is the one to which the parallel start relaxed. The list leaves out further states, from −1.4 up.", "The ground state's band edges weren't searched for again with spin–orbit coupling, so its gap with that may be too wide."]}}